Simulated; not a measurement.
{"formula": "LaFeO3", "space_group": "Pnma", "property": "relaxed structure and ground state", "method": {"name": "PBE", "program": "dft", "in_general": "The crystal is relaxed with density functional theory in a plane-wave PAW code, using PBE, a GGA functional, with spin. DFT starts from a learned potential's guess (PET-MAD or PET-OMat) where that lies near the starting structure, and from the starting structure too where the guess goes far. A few collinear magnetic orders are tried wherever a moment survives, and the relaxation keeps the starting symmetry unless such an order lowers it. All this is at 0 K, for perfectly ordered crystals, without zero-point energy, spin–orbit coupling, a Hubbard U or long-range dispersion forces."}, "values": {"volume_Å3_per_atom": 12.39, "density_g_per_cm3": 6.51, "formation_energy_eV_per_atom": -2.397, "band_gap_eV": 0.7, "least_direct_gap_eV": 0.7, "magnetic_order": "antiferromagnetic", "net_spin_moment_μB_per_formula_unit": 0.0, "largest_atomic_spin_moment_μB": 3.56}, "structure": {"cell": {"a": 5.655, "b": 7.886, "c": 5.556}, "sites": [["La", "4c", 0.0426, 0.25, 0.4911], ["Fe", "4a", 0, 0, 0], ["O", "4c", 0.4795, 0.25, 0.58], ["O", "8d", 0.2094, 0.5427, 0.711]], "relaxed_in": "PBE", "starting_structure": "a measured one from the Crystallography Open Database", "before_relaxation": {"space_group": "Pnma", "cell": {"a": 5.565, "b": 7.852, "c": 5.555}, "sites": [["La", "4c", 0.0289, 0.25, 0.4933], ["Fe", "4a", 0, 0, 0], ["O", "4c", 0.486, 0.25, 0.5741], ["O", "8d", 0.2173, 0.5394, 0.7182]]}}, "measured": ["Measured at 275 K: a = 5.565 Å, b = 7.852 Å and c = 5.555 Å (Dixon et al., Journal of Solid State Chemistry, 2015; COD 1561805). The relaxed volume is 2.1% larger. In the measured cell, the relaxed fractional coordinates put every atom within 0.08 Å of its measured place."], "notes_on_the_results": {"notes": ["Relaxed LaFeO₃: space group Pnma, 20 atoms in the primitive cell, 12.39 Å³ per atom, 6.51 g/cm³", "Neighbours: La has 8 O at 2.41 to 2.78 Å [2 more O at 3.19 to 3.22 Å]. Fe has 6 O (4 at 2.02 and 2 at 2.05 Å) [FeO₆ octahedron]. O1 has 2 Fe at 2.02 Å (154° apart) and 2 La at 2.41 and 2.52 Å. O2 has 2 Fe at 2.02 and 2.05 Å (154° apart) and 3 La (1 at 2.44, 1 at 2.66 and 1 at 2.78 Å). The shortest La–Fe distance is 3.25 Å, La–La 3.89 Å and Fe–Fe 3.94 Å.", "Formation energy: −2.397 eV per atom, from double hcp La (space group P6_3/mmc), ferromagnetic bcc Fe (space group Im-3m) and O₂ molecules.", "Magnetism: antiferromagnetic, with no net moment. Spins are opposed in all of the Fe–Fe pairs at 3.94 Å and in all at 3.96 Å. The spins form alternating (110) layers, 2.3 Å apart. The pairs that O bridges at over 140° are Fe–O–Fe at 3.94 Å (154°) and 3.96 Å (154°), all opposed. The moments within atomic spheres, whose radii are about 0.4 of each atom's shortest bond and so grow with it, are Fe ±3.56 μB.", "This is the lowest state found from 30 collinear starts. On one structure close to the final one, rougher runs with fewer k-points give the states these energies in meV per Fe, by the share of Fe–Fe pairs that are opposed: this order (all at 3.94 Å and all at 3.96 Å), −192; none at 3.94 Å and all at 3.96 Å, −89; half at 3.94 Å and half at 3.96 Å, −36; none at 3.94 Å and half at 3.96 Å, −34; parallel, 0. With each relaxed and with the full k-points, this state lies 140 meV per Fe below parallel spins. The list leaves out further states, from −25 up. In the list, the states at −89, −36, −34 and 0 are metals.", "Band gap (PBE): 0.70 eV, direct, at the zone-boundary point k = (0, 0.5, 0.5). Here k is in the reciprocal axes of the conventional cell."]}, "run_times": {"this_calculation": ["PBE single point, 24 runs: from 10 s (20 atoms, 36 k-points, spin-polarised) to 61 s (40 atoms, 36 k-points, spin-polarised, light settings) on 4 vCPUs, summing to 8.4 min.", "PBE single point, 17 runs (spin-polarised): from 7 s (40 atoms, 36 k-points, light settings) to 25 s (40 atoms, 48 k-points, light settings) on 16 vCPUs, summing to 3.7 min.", "PBE relaxation, 4 runs (20 atoms, spin-polarised): from 15 s (150 k-points, 7 steps) to 35 s (150 k-points, 6 steps) on 16 vCPUs, summing to 1.8 min.", "PBE single point with band energies, 2 runs (20 atoms, 150 k-points, spin-polarised): 19 s (bands at 171 k-points) and 37 s (bands at 51 k-points) on 16 vCPUs.", "Together these used 2.3 vCPU-hours."]}}